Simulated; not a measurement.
{"formula": "AgAsO3", "space_group": "R-3", "property": "Bader charges", "method": {"name": "r²SCAN, with Bader's analysis of the density", "program": "our DFT code", "known_error": "In our tests on over 100 crystals, our DFT code's and VASP's mean charges of an element differed by 0.01 e in the median, and by about 0.3 e at most, in perchlorates, where our DFT code's match a calculation with all the electrons."}, "notes": ["A Bader charge is not an oxidation state: in a salt it's usually smaller, and in an alloy it also counts how the atoms share the space.", "Our own script averages the atoms' charges, and gives any maximum of the density on a bond between two like atoms of a non-metal or metalloid to those atoms.", "The remaining notes are on the crystal's structure and ground state.", "r²SCAN puts Cu's and Ag's filled d levels too high, so such a compound's gap is typically 0.8 to 1.5 eV too narrow, and can close."], "caution": "The crystal's structure or ground state is in some doubt; see the notes after the results.", "values": {"mean_charges_e": {"Ag": 0.71, "As": 2.84, "O": -1.18}, "mean_basin_volumes_Å3": {"Ag": 17.6, "As": 6.0, "O": 12.0}}, "structure": {"cell": {"a": 4.899, "c": 17.199}, "sites": [["Ag", "6c", 0, 0, 0.1451], ["As", "6c", 0, 0, 0.3355], ["O", "18f", 0.0034, 0.3855, 0.9397]], "relaxed_in": "r²SCAN", "starting_structure": "a calculated one from the Materials Project"}, "ground_state": {"method": "r²SCAN", "program": "our DFT code", "energy_above_hull_meV_per_atom": 0, "magnetic_order": "none"}, "notes_on_the_results": {"notes": ["The remaining notes are on the crystal's structure and ground state.", "Learned potentials relaxed some other structures of this formula and put them higher, and DFT didn't calculate them, so one may still be lower."]}, "run_times": {"this_property": ["Our DFT code, r²SCAN single point with Bader charges (10 atoms, 320 k-points): 13 s on 4 vCPUs (AMD EPYC)."]}}